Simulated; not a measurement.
{"formula": "Pb2CdS3", "space_group": "Imm2", "property": "effective masses", "method": {"name": "r²SCAN+rVV10 without spin–orbit coupling or phonons, as the bare bands' conductivity masses, averaged over each edge's carriers at 300 K", "program": "The DFT code and BoltzTraP2 26.3.1", "known_error": "In our tests against HSE06 with spin–orbit coupling, r²SCAN's mean masses were 8% off for the electrons of 12 semiconductors and 13% off for the holes of nine, which were mostly too light."}, "notes": ["The layers lie in the ac plane.", "A carrier's mass is the harmonic mean over directions.", "The distance to the next band is the least at one k-point, among the states within 0.1 eV of the edge.", "Spin–orbit coupling on its heavy atoms can change the masses markedly.", "Coordinates of k are in the reciprocal axes of the conventional cell."], "caution": "The crystal's structure or ground state is in some doubt; see the notes after the results.", "structure": {"cell": {"a": 4.152, "b": 17.095, "c": 4.176}, "sites": [["Pb", "4d", 0, 0.3382, 0], ["Cd", "2a", 0, 0, 0.0575], ["S", "2b", 0, 0.5, 0.972], ["S", "4d", 0, 0.1509, 0.9745]], "relaxed_in": "r²SCAN+rVV10", "starting_structure": "a calculated one from the Alexandria database"}, "values": {"electron_mass_mₑ": 0.23, "electron_masses_by_direction_mₑ": {"along b": 0.14, "along c": 0.33, "along a": 0.33}, "electron_mass_within_layers_mₑ": 0.33, "electron_density_of_states_mass_mₑ": 0.24, "effective_density_of_conduction_states_at_300_K_per_cm3": 3e+18, "conduction_bottom_at": "Γ", "distance_to_the_next_conduction_band_eV": 3.7, "hole_mass_mₑ": 0.44, "hole_masses_by_direction_mₑ": {"along a": 0.31, "along c": 0.4, "along b": 0.91}, "hole_mass_within_layers_mₑ": 0.35, "hole_density_of_states_mass_mₑ": 1.6, "effective_density_of_valence_states_at_300_K_per_cm3": 5e+19, "valence_top_at": "near k = (0, 0.5, 0.47)", "distance_to_the_next_valence_band_eV": 0.17}, "ground_state": {"method": "r²SCAN+rVV10", "program": "dft", "energy_above_hull_meV_per_atom": 41, "magnetic_order": "none"}, "notes_on_the_results": {"notes": ["The remaining notes are on the crystal's structure and ground state.", "Spin–orbit coupling narrows the gap in r²SCAN+rVV10 little, if at all. In our tests on such compounds of Pb, Bi or Po, that gap was typically 20 to 30% narrower than HSE06's, which may itself be too wide."]}, "run_times": {"this_property": ["r²SCAN+rVV10 single point with band energies, 2 runs (6 atoms, 144 k-points): 13 s (bands at 1 k-point) and 29 s (bands at 73 k-points) on 4 vCPUs (Intel Xeon).", "r²SCAN+rVV10 single point with band energies, 5 runs (6 atoms, 144 k-points): from 5 s (bands at 187 k-points) to 18 s (bands at 320 k-points) on 16 vCPUs, summing to 55 s.", "BoltzTraP2, band interpolation and Boltzmann transport (6 atoms, 3 bands, 761 irreducible k-points): 35 s on 4 vCPUs (Intel Xeon).", "Together these used 20 vCPU-minutes."]}}